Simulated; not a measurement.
{"formula": "MgCdTe2", "space_group": "Cm", "property": "point defect", "of": {"defect": "Te vacancy", "site": ["Te", "2a", 0.3123, 0, 0.4398]}, "method": {"name": "r²SCAN+rVV10 supercell at one k-point, searched from several starting structures in PBEsol, corrected for its size, and set against HSE06's band edges", "program": "VASP 6.6.1, with our DFT code for the band edges and the permittivity, and pydefect 0.10.1 for the correction", "known_error": "Seven anion vacancies' levels were 0.6 eV from measured ones on average; formation energies were 0.5 eV off for Schottky and Frenkel pairs, nearly all in halides, and a like calculation of neutral oxygen vacancies was 0.8 eV off."}, "notes": ["Charges from +2 to −4 were calculated, in a supercell of 48 atoms whose images lie 12.1 Å apart. There, at one mean-value k-point, away from Γ, VASP relaxed 21 defect structures with PBEsol, and then, with r²SCAN+rVV10, the best at each charge that the defect held. A relaxation stops, often at its first step in the second functional, once it is predicted to gain under 4 meV more in the first or 8 meV in the second, and that gain is counted. One that runs out of steps may have up to 50 meV left. The size correction (after Kumagai and Oba) uses a static permittivity of 8.6 to 8.7 by axis. Of three sites it is on the one that is lowest at a charge of +2, by 0.15 and 0.25 eV in PBEsol. Its other charges were started only there, and on another site its levels may differ. Of the four sites that Te has, only three were calculated.", "The remaining notes are on the crystal's structure and ground state.", "The gap in r²SCAN+rVV10 is typically 20 to 30% too narrow, by our tests.", "With spin–orbit coupling a gap in r²SCAN+rVV10 is usually too narrow, so it needn't be nearer the real one than the gap without."], "caution": "Some of these results are doubtful; see the notes after them.", "values": {"host_band_gap_eV": 2.39, "stable_charges": [2, 0, -1, -2], "transition_levels": [{"charges": "+2/0", "above_valence_band_eV": 1.12, "below_conduction_band_eV": 1.26}, {"charges": "0/-1", "above_valence_band_eV": 1.88, "below_conduction_band_eV": 0.51}, {"charges": "-1/-2", "above_valence_band_eV": 1.98, "below_conduction_band_eV": 0.41}], "formation_energy_with_fermi_level_at_valence_band_top_eV": {"+2": -0.07, "+1": 1.45, "0": 2.18, "-1": 4.06, "-2": 6.04, "-3": 9.17}, "formation_energy_with_fermi_level_in_mid_gap_eV": 2.18, "growth_for_these_energies": {"favours_the_defect": "most", "chemical_potentials_from_elements_at_0_K_eV": {"Te": -1.03}, "in_equilibrium_with": ["elemental Cd", "solid CdTe from the Materials Project"]}, "opposite_growth": {"chemical_potentials_from_elements_at_0_K_eV": {"Te": -0.09}, "in_equilibrium_with": ["solid MgTe from the Materials Project", "solid MgTe₂ from the Materials Project"], "adds_to_formation_energy_eV": 0.94}, "unpaired_electrons": {"+2": 0, "0": 0, "-1": 1, "-2": 0}, "capture_of_a_carrier": {"charge_before": 1, "captures": "hole", "zero_phonon_line_eV": 1.52, "relaxation_energy_eV": 1.22, "mean_phonon_energy_meV": 12, "huang_rhys_factor": 105.3, "classical_barrier_to_nonradiative_capture_eV": 0.02, "emission_peak_if_radiative_eV": null, "emission_width_at_300_K_eV": null}}, "structure": {"cell": {"a": 15.197, "b": 4.586, "c": 7.92, "beta": 100.07}, "sites": [["Mg", "2a", 0, 0, 0], ["Mg", "2a", 0.2507, 0, 0.7508], ["Cd", "2a", 0.5011, 0, 0.5003], ["Cd", "2a", 0.7504, 0, 0.2471], ["Te", "2a", 0.065, 0, 0.6922], ["Te", "2a", 0.3123, 0, 0.4398], ["Te", "2a", 0.5613, 0, 0.1826], ["Te", "2a", 0.814, 0, 0.9322]], "relaxed_in": "r²SCAN+rVV10", "starting_structure": "a calculated one from the Alexandria database"}, "ground_state": {"method": "r²SCAN+rVV10", "program": "our DFT code", "energy_above_hull_meV_per_atom": 2, "magnetic_order": "none"}, "notes_on_the_results": {"notes": ["Aligned by the mean electrostatic potential, HSE06's valence-band top lies 0.25 eV below r²SCAN+rVV10's, and its conduction-band bottom 0.10 eV above r²SCAN+rVV10's, whose gap is 2.04 eV with the supercell's settings. These values leave out spin–orbit coupling, which narrows the ground state's gap by 0.25 eV. Unless it is said below, a deep level stays put while those edges move, so its depth changes by that edge's shift.", "The level (+2/0) takes more than one electron at once (negative U), and there the charge +1 lies 0.39 eV higher.", "At a charge of +2, its nearest Mg (at first 2.78 Å away) moves about 0.7 Å outwards, and its 3 nearest Cd (at first 2.82 Å away) move about 0.7 Å outwards. At a charge of 0, its nearest Mg (at first 2.78 Å away) moves about 0.2 Å outwards, and its 3 nearest Cd (at first 2.82 Å away) move by up to 0.5 Å outwards and 0.9 Å inwards. At a charge of −1, with one unpaired electron and 50% of the atoms' spin on two Cd, one Cd atom nearby moves 1.2 Å towards the site, and then has 3 Te at 3.00 to 3.17 Å, 2 Cd at 3.02 to 3.06 Å and 1 Mg at 3.44 Å, while 2 other Cd atoms move 0.6 to 0.7 Å towards the site. At a charge of −2, one Cd atom nearby moves 1.3 Å towards the site, and then has 2 Cd at 2.76 to 3.25 Å and 2 Te at 3.03 to 3.11 Å, while one other Cd atom moves 1.1 Å towards the site.", "These energies put the crystal 2 meV per atom above its competing phases of other formulas, which is within the functional's error, so it is taken as level with them, which narrows the chemical potentials' range or fixes them.", "At a charge of +1 the defect can capture a hole from the valence-band top, which frees 1.52 eV. The atoms then move, by 13.9 amu^½ Å in mass-weighted distance, and give 1.22 eV to phonons, so the emission peaks at 0.30 eV. Of that relaxation, 0.12 eV is the correction for the cell's size, mostly for the ions' polarisation beyond it. The motion and its forces are only those within the cell. By the forces that set off that motion, the phonons' mean energy is 12 meV, and so the Huang–Rhys factor is 105. That makes the band 0.28 eV wide at half its height in the cold, and 0.60 eV at 300 K. The two states' parabolas cross 0.02 eV up, which is the classical barrier to capture without light. Any error in HSE06's gap passes into these energies. This capture is at the level (+2/+1), 1.52 eV above the valence-band top and 0.87 eV below the conduction-band bottom. That isn't among the levels above, since the state at a charge of +1 misses being stable by 0.39 eV where it comes nearest. In that state, with one unpaired electron and 39% of the atoms' spin on one Cd, its nearest Mg (at first 2.78 Å away) moves about 0.1 Å inwards, and its 3 nearest Cd (at first 2.82 Å away) move by up to 0.6 Å outwards and 0.4 Å inwards. Stiff modes rule the phonons' mean energy, so the Huang–Rhys factor is a lower bound. By these energies so much of what the capture frees goes to phonons that it would hardly give light, so its peak and width are only for information. In our tests in GaN, this method's emission peaks were 0.15 to 0.9 eV too low.", "With the Fermi level at the valence-band top, the formation energy is 12.21 eV at a charge of −4. By these runs that charge is never stable, and in a larger cell the defect may not keep it.", "With the Fermi level less than 0.03 eV above the valence-band top its energy is below zero, so it would form until it had pushed the Fermi level back.", "The size correction reaches 2.1 eV, so the energy at a charge of −3 is less sure. The charge −1 is stable by only 0.05 eV, which is within this method's error, so it may not be stable at all. Only the nearest neighbours are listed, so longer bonds may be left out."]}, "run_times": {"this_property": ["Our DFT code, r²SCAN single point, 2 runs (8 atoms): 9 s (36 k-points) and 25 s (128 k-points) on 4 vCPUs.", "Our DFT code, r²SCAN single point with band energies (8 atoms, 36 k-points, bands at 100 k-points): 13 s on 16 vCPUs (AMD EPYC).", "Our DFT code, r²SCAN single point with band energies, 4 runs (8 atoms): from 8 s (36 k-points, bands at 10 k-points) to 24 s (80 k-points, bands at 4 k-points) on 4 vCPUs (AMD EPYC), summing to 51 s.", "Our DFT code, HSE06 single point with band energies (8 atoms, 36 k-points, bands at 1 k-point): 64 s on 16 vCPUs (AMD EPYC).", "Our DFT code, r²SCAN DFPT Γ-point phonons, permittivity and Born charges with their ground state (8 atoms, 72 k-points, further k-points of its own for the field's response): 1.8 min on 16 vCPUs (AMD EPYC).", "pydefect, finite-size charge corrections, 26 runs: 2 to 3 s each on 4 vCPUs (AMD EPYC), summing to 71 s.", "Its runs, timed or not, include those on the perfect crystal, and any on an element, but not those behind its hull of competing phases."]}}